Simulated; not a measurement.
{"title": "The residual resistivity of amorphous Ru72W18C10", "composition, at.%": {"Ru": 72.1, "W": 17.9, "C": 10.0}, "series": ["The residual resistivity of amorphous Ru–W–C with Ru:W about 4:1", "The residual resistivity of amorphous Ru–W–C with about 10 at.% C"], "method": "The Kubo–Greenwood formula, summed by our own script on the levels and velocities of plane-wave PAW DFT in VASP 6.6.1, in r²SCAN, PBEsol and LDA, all on structures that PBEsol relaxed at 520 eV on 2×2×2 k-points. Each method has one self-consistent run on each cell, on 8 other inequivalent k-points, at 400 eV, with a Gaussian smearing of 0.1 eV and the PBE PAW datasets C, Ru and W. The runs have no spin, and no moments were tried. A periodic cell conducts perfectly by itself, so each one's conductivity, as a mean over directions, was summed with an added scattering rate η of 0.1 to 0.5 eV (a Lorentzian's half width), and fitted to 1/(ρ + aη) + cη. The result is the cells' mean ρ, and the extrapolation is our own. The atoms are at rest, so it leaves out phonons, as well as grain boundaries, surfaces, spin–orbit coupling and localisation beyond the cell.", "structures found by": "Three glasses of 140 atoms in a cube were quenched on the learned potential PET-MAD-XS, which has no spin, with every mass set to 40 u. Each random packing was held at 4200 K for 4 ps, cooled to 1260 K at a fixed volume, in 20 ps, and then further at zero pressure. The learned potential PET-MAD relaxed its atoms, and PBEsol then relaxed those and its volume. That is a far faster quench than any real one, and a deposited film may be less dense, differently ordered, partly crystalline or of several phases.", "our tests": "We haven't tested the size of the glass's cell, or the speed of its quench.", "lab check": "This method missed its lab check on glasses. r²SCAN (or PBEsol, for one with moments) was off by a factor of 1.5 on average, where our limit for passing is 1.35, against the measured resistivities of 14 amorphous alloys of transition metals with Si, Al or N. It was too low for 12 of them, and sevenfold too low for the richest in Si. It also put two of Ti with Si in the wrong order, among three pairs that differ only in composition. All were of two elements, only one had N, and none had Cu, Ru, Rh, Ir, B, C, O or two transition metals.", "doubts": ["Some of these results are doubtful; see the notes after them."], "results": {"r²SCAN": {"the residual resistivity, in µΩ·cm": 111, "the same from each cell alone, µΩ·cm": [109, 110, 115], "the same from η of 0.2 to 0.6 eV, µΩ·cm": 110, "states at the Fermi level, per eV and atom": 0.8}, "PBEsol": {"the residual resistivity, in µΩ·cm": 108, "the same from each cell alone, µΩ·cm": [106, 106, 112], "the same from η of 0.2 to 0.6 eV, µΩ·cm": 107, "states at the Fermi level, per eV and atom": 0.84}, "LDA": {"the residual resistivity, in µΩ·cm": 107, "the same from each cell alone, µΩ·cm": [105, 105, 110], "the same from η of 0.2 to 0.6 eV, µΩ·cm": 106, "states at the Fermi level, per eV and atom": 0.84}}, "the methods' range, as % of their mean": 4, "each element's rough share of the states at the Fermi level within the atoms' spheres, in r²SCAN, %": {"Ru": 86, "W": 13, "C": 1}, "the relaxed cells, in PBEsol": {"density, g/cm³": 13.4, "shortest and typical distance from an atom of the first element to the nearest of the second, Å": {"C–C": [2.43, 3.48], "C–W": [2.01, 2.18], "C–Ru": [1.95, 2.01], "W–W": [2.51, 2.84], "W–Ru": [2.41, 2.53], "Ru–Ru": [2.41, 2.55]}}, "the first cell": {"vectors, Å": [[12.299, 0.0, 0.0], [0.0, 12.299, 0.0], [0.0, 0.0, 12.299]], "atoms, Å": [["C", 3.13, 5.35, 1.49], ["C", 10.62, 3.4, 2.7], ["C", 4.38, 9.09, 8.62], ["C", 3.71, 3.04, 6.61], ["C", 5.08, 10.41, 1.03], ["C", 0.58, 6.61, 9.0], ["C", 7.79, 0.37, 8.26], ["C", 0.55, 8.47, 0.86], ["C", 8.44, 2.44, 7.15], ["C", 6.46, 11.52, 10.26], ["C", 5.44, 0.98, 1.79], ["C", 2.92, 0.45, 3.6], ["C", 8.25, 8.45, 12.17], ["C", 1.01, 4.73, 11.81], ["Ru", 11.81, 5.05, 8.19], ["Ru", 8.38, 0.86, 12.07], ["Ru", 5.98, 6.87, 2.06], ["Ru", 3.89, 10.75, 7.5], ["Ru", 9.65, 9.18, 2.42], ["Ru", 0.04, 0.59, 4.68], ["Ru", 6.97, 11.76, 1.5], ["Ru", 3.83, 6.62, 5.69], ["Ru", 6.22, 10.14, 11.66], ["Ru", 4.14, 6.7, 0.3], ["Ru", 11.34, 9.83, 0.5], ["Ru", 11.44, 2.55, 8.7], ["Ru", 3.86, 7.04, 8.44], ["Ru", 1.87, 11.03, 3.65], ["Ru", 1.05, 2.64, 0.22], ["Ru", 10.47, 12.17, 11.34], ["Ru", 11.69, 10.76, 3.03], ["Ru", 0.3, 9.49, 5.19], ["Ru", 5.27, 3.09, 10.93], ["Ru", 1.51, 1.29, 2.49], ["Ru", 10.16, 7.09, 9.13], ["Ru", 10.91, 12.19, 8.78], ["Ru", 5.11, 8.62, 6.72], ["Ru", 11.26, 11.3, 6.44], ["Ru", 6.58, 7.45, 11.87], ["Ru", 11.13, 7.64, 3.92], ["Ru", 9.91, 9.6, 5.0], ["Ru", 8.76, 10.36, 12.16], ["Ru", 3.27, 0.99, 7.34], ["Ru", 1.48, 10.4, 1.19], ["Ru", 7.84, 10.55, 3.75], ["Ru", 1.88, 3.27, 7.51], ["Ru", 2.91, 1.96, 9.89], ["Ru", 3.21, 9.13, 4.67], ["Ru", 8.01, 3.2, 11.25], ["Ru", 0.93, 3.64, 10.11], ["Ru", 10.73, 2.62, 11.44], ["Ru", 0.2, 10.06, 8.33], ["Ru", 3.65, 8.85, 1.91], ["Ru", 8.21, 7.74, 3.99], ["Ru", 8.03, 6.03, 10.39], ["Ru", 11.31, 7.16, 1.41], ["Ru", 9.7, 3.95, 7.02], ["Ru", 10.12, 5.39, 2.92], ["Ru", 8.58, 5.28, 4.99], ["Ru", 0.73, 10.62, 10.88], ["Ru", 7.69, 8.93, 6.58], ["Ru", 9.9, 9.49, 7.86], ["Ru", 8.33, 5.9, 7.86], ["Ru", 1.45, 6.33, 0.81], ["Ru", 3.63, 10.44, 11.88], ["Ru", 4.09, 4.03, 4.71], ["Ru", 10.58, 9.95, 10.19], ["Ru", 6.18, 0.35, 3.84], ["Ru", 0.07, 3.17, 3.69], ["Ru", 9.04, 1.83, 8.95], ["Ru", 0.05, 0.09, 0.59], ["Ru", 11.4, 5.57, 5.51], ["Ru", 9.27, 2.86, 1.3], ["Ru", 7.82, 1.41, 5.46], ["Ru", 6.65, 2.53, 1.18], ["Ru", 6.48, 7.43, 8.66], ["Ru", 5.39, 5.7, 10.14], ["Ru", 8.36, 1.22, 2.91], ["Ru", 9.69, 3.03, 4.46], ["Ru", 6.0, 0.17, 7.37], ["Ru", 0.47, 5.75, 3.18], ["Ru", 11.77, 5.82, 10.94], ["Ru", 6.75, 1.23, 9.85], ["Ru", 3.91, 11.86, 5.15], ["Ru", 3.41, 4.38, 9.35], ["Ru", 7.66, 4.77, 2.31], ["Ru", 2.47, 9.34, 9.5], ["Ru", 1.25, 7.14, 5.23], ["Ru", 2.14, 8.48, 11.87], ["Ru", 8.22, 8.73, 10.01], ["Ru", 6.15, 10.69, 5.66], ["Ru", 1.75, 4.65, 5.11], ["Ru", 3.78, 2.14, 0.66], ["Ru", 9.59, 5.15, 0.11], ["Ru", 7.13, 9.17, 1.7], ["Ru", 1.67, 11.27, 6.34], ["Ru", 3.67, 12.0, 1.76], ["Ru", 4.25, 1.98, 3.21], ["Ru", 4.88, 4.35, 2.07], ["Ru", 2.24, 8.7, 7.0], ["Ru", 0.12, 8.2, 10.19], ["Ru", 5.23, 1.91, 5.72], ["Ru", 6.23, 10.03, 8.77], ["Ru", 8.59, 7.05, 1.42], ["Ru", 2.03, 11.82, 9.09], ["Ru", 9.61, 11.64, 1.78], ["Ru", 5.02, 2.51, 8.41], ["Ru", 10.1, 7.77, 11.56], ["Ru", 6.59, 6.57, 6.26], ["Ru", 7.07, 3.79, 6.38], ["Ru", 8.44, 11.42, 9.68], ["Ru", 6.58, 2.97, 3.81], ["Ru", 0.36, 1.08, 10.42], ["Ru", 9.8, 12.18, 4.45], ["Ru", 10.24, 1.33, 6.58], ["W", 12.04, 3.19, 6.17], ["W", 9.65, 7.29, 6.23], ["W", 1.13, 8.46, 2.92], ["W", 2.15, 6.4, 10.36], ["W", 9.92, 4.4, 9.84], ["W", 4.82, 4.83, 7.25], ["W", 11.17, 1.26, 2.41], ["W", 0.62, 0.9, 7.46], ["W", 12.06, 7.75, 7.36], ["W", 8.48, 11.38, 6.74], ["W", 2.3, 1.94, 5.1], ["W", 6.47, 4.95, 0.04], ["W", 3.12, 4.33, 11.96], ["W", 5.46, 0.48, 11.96], ["W", 5.17, 10.43, 3.2], ["W", 11.8, 4.34, 1.12], ["W", 5.64, 8.17, 4.19], ["W", 2.44, 0.32, 11.77], ["W", 2.29, 3.77, 2.57], ["W", 3.25, 6.59, 3.15], ["W", 1.86, 5.92, 7.46], ["W", 4.6, 8.34, 10.61], ["W", 6.02, 5.47, 4.19], ["W", 7.1, 3.92, 8.99], ["W", 4.51, 12.11, 9.54]]}, "notes_on_the_results": {"doubts": ["A glass has some crystalline order, by its bonds' orientations or its Bragg peaks."]}, "run_times": ["melting and quenching, on the learned potential PET-MAD-XS, 3 runs (140 atoms): 827 to 870 s each on 4 vCPUs (Intel Xeon).", "relaxations with the learned potential PET-MAD, and not DFT, 3 runs (140 atoms): 18 to 27 s each on 4 vCPUs (AMD EPYC, Intel Xeon).", "PBEsol relaxation, in VASP, 5 runs (140 atoms): 405 to 3,176 s each on 32 vCPUs (AMD EPYC, Intel Xeon).", "r²SCAN single point with optical matrix elements, in VASP, 3 runs (140 atoms): 1,346 to 1,841 s each on 32 vCPUs (AMD EPYC, Intel Xeon).", "PBEsol single point with optical matrix elements, in VASP, 3 runs (140 atoms): 866 to 1,272 s each on 32 vCPUs (AMD EPYC, Intel Xeon).", "LDA single point with optical matrix elements, in VASP, 3 runs (140 atoms): 763 to 1,445 s each on 32 vCPUs (AMD EPYC)."]}